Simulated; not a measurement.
{"formula": "Hf3O3N2", "space_group": "Cm", "property": "point defect", "of": {"defect": "Nb on Hf's site", "site": ["Hf", "2a", 0.7263, 0, 0.8844]}, "method": {"name": "r²SCAN supercell at one k-point, searched from several starting structures in PBEsol, relaxed in VASP, given its energies by single points in our DFT code, corrected for its size, and set against HSE06's band edges", "program": "VASP 6.6.1 for the supercells' structures, with our DFT code for their energies, our DFT code for the band edges and the permittivity, and pydefect 0.10.1 for the correction", "known_error": "Twenty donors' levels were 0.15 eV from measured ones on average, but the seven deeper than 0.1 eV were 0.4 off and the worst 1.4; formation energies were 0.5 eV off for Schottky and Frenkel pairs, nearly all in halides, and a like calculation of neutral oxygen vacancies was 0.8 eV off. All those tests but the oxygen vacancies' had VASP's energies for the supercells, and not our DFT code's. The cells weren't relaxed again in our DFT code, which would usually change the energies only slightly. A capture's relaxation and emission peak are more sensitive to that."}, "notes": ["Where Nb has a partly filled d or f shell, its levels are less sure, since r²SCAN misplaces such a shell.", "The remaining notes are on the crystal's structure and ground state.", "The gap in r²SCAN is typically 20 to 30% too narrow, by our tests."], "caution": "Some of these results are doubtful; see the notes after them.", "structure": {"cell": {"a": 10.568, "b": 3.988, "c": 10.609, "beta": 90.64}, "sites": [["Hf", "2a", 0, 0, 0], ["Hf", "2a", 0.0063, 0, 0.3844], ["Hf", "2a", 0.055, 0, 0.6908], ["Hf", "2a", 0.6798, 0, 0.1912], ["Hf", "2a", 0.7188, 0, 0.4992], ["Hf", "2a", 0.7263, 0, 0.8844], ["O", "2a", 0.1095, 0, 0.1823], ["O", "2a", 0.5532, 0, 0.0202], ["O", "2a", 0.6149, 0, 0.6883], ["O", "2a", 0.8179, 0, 0.3276], ["O", "2a", 0.9054, 0, 0.8198], ["O", "2a", 0.9073, 0, 0.5551], ["N", "2a", 0.1588, 0, 0.8652], ["N", "2a", 0.1623, 0, 0.5205], ["N", "2a", 0.5637, 0, 0.3606], ["N", "2a", 0.8168, 0, 0.0552]], "relaxed_in": "r²SCAN", "starting_structure": "a calculated one from the Alexandria database"}, "values": {"host_band_gap_eV": 4.55, "stable_charges": [1, 0, -1, -3], "further_charges_may_be_stable": true, "transition_levels": [{"charges": "+1/0", "above_valence_band_eV": 3.34, "below_conduction_band_eV": 1.2}, {"charges": "0/-1", "above_valence_band_eV": 3.54, "below_conduction_band_eV": 1.01}, {"charges": "-1/-3", "above_valence_band_eV": 4.08, "below_conduction_band_eV": 0.47}], "formation_energy_with_fermi_level_at_valence_band_top_eV": {"+1": -1.86, "0": 1.48, "-1": 5.02, "-2": 9.12, "-3": 13.17}, "formation_energy_with_fermi_level_in_mid_gap_eV": 0.41, "growth_for_these_energies": {"favours_the_defect": "most", "chemical_potentials_from_elements_at_0_K_eV": {"Nb": -1.63, "Hf": -3.06}, "in_equilibrium_with": ["the phases into which the crystal would decompose, in its place", "N₂ gas at 1000 K and 1 bar", "solid HfO₂ from the Materials Project", "solid Hf₂ON₂ from the Materials Project", "solid NbN from the Materials Project"]}, "unpaired_electrons": {"+1": 0, "0": 1, "-1": 2, "-3": 0}, "capture_of_a_carrier": {"charge_before": 0, "captures": "hole", "zero_phonon_line_eV": 3.34, "relaxation_energy_eV": 0.76, "mean_phonon_energy_meV": 77, "huang_rhys_factor": 9.9, "classical_barrier_to_nonradiative_capture_eV": 2.18, "emission_peak_if_radiative_eV": 2.58, "emission_width_at_300_K_eV": 0.6}}, "ground_state": {"method": "r²SCAN", "program": "our DFT code", "energy_above_hull_meV_per_atom": 58, "magnetic_order": "none"}, "notes_on_the_results": {"notes": ["Charges from +1 to −3 were calculated, in a supercell of 80 atoms whose images lie 10.6 Å apart. There, at one mean-value k-point, away from Γ, VASP relaxed 21 defect structures with PBEsol, and then, with r²SCAN, the best at each charge that the defect held. A relaxation stops, often at its first step in the second functional, once it is predicted to gain under 4 meV more in the first or 8 meV in the second, and that gain is counted. One that runs out of steps may have up to 50 meV left. The size correction (after Kumagai and Oba) uses a static permittivity of 13 to 22 by axis. Of three sites it is on the one that is lowest at a charge of +1, by 0.32 and 0.81 eV in PBEsol. Its other charges were started only there, and on another site its levels may differ. Of the six sites that Hf has, only three were calculated.", "Aligned by the mean electrostatic potential, HSE06's valence-band top lies 0.50 eV below r²SCAN's, and its conduction-band bottom 0.33 eV above r²SCAN's, whose gap is 3.72 eV with the supercell's settings. These values leave out spin–orbit coupling, which narrows the ground state's gap by 0.02 eV. Unless it is said below, a deep level stays put while those edges move, so its depth changes by that edge's shift.", "The formation energies and levels are from single points in our DFT code with r²SCAN, at the same k-point, on the structures that VASP relaxed: the perfect cell's and the defect's at charges of +1, 0, −1, −2 and −3. The elements' energies are our DFT code's too, as the chemical potentials are. The structures, the spins, the orbitals that decide which states count and the relaxation that follows a capture are VASP's. So are r²SCAN's own gap and band edges above, and the energy by which the perfect crystal traps a carrier, which therefore compares only roughly with the energies here.", "The level (−1/−3) takes more than one electron at once, but there the charge −2 lies 0.02 eV higher, so near that a negative U isn't shown.", "At a charge of +1, it has 3 N at 1.90 to 2.05 Å and 3 O at 1.97 to 2.53 Å, where Hf had 3 O at 2.02 to 2.38 Å and 3 N at 2.04 to 2.13 Å. At a charge of 0, with one unpaired electron and 79% of the atoms' spin on one Nb, it has 3 N at 1.93 to 2.15 Å and 2 O at 2.08 to 2.31 Å, where Hf had 3 O at 2.02 to 2.38 Å and 3 N at 2.04 to 2.13 Å (of which 1 O is now 2.58 Å away). At a charge of −1, with two unpaired electrons and 78% of the atoms' spin on one Nb, it has 3 N at 2.06 to 2.16 Å and 2 O at 2.17 to 2.37 Å, where Hf had 3 O at 2.02 to 2.38 Å and 3 N at 2.04 to 2.13 Å (of which 1 O is now 2.61 Å away). At a charge of −3, it has 3 N at 2.10 to 2.18 Å and 2 O at 2.36 to 2.45 Å, where Hf had 3 O at 2.02 to 2.38 Å and 3 N at 2.04 to 2.13 Å (of which 1 O is now 2.83 Å away), and lies 0.4 Å off the site.", "These energies put the crystal 39 meV per atom above its competing phases of other formulas, so it is taken as level with them, which narrows the chemical potentials' range or fixes them.", "At a charge of 0 the defect can capture a hole from the valence-band top, which frees 3.34 eV. The atoms then move, by 1.6 amu^½ Å in mass-weighted distance, and give 0.76 eV to phonons, so the emission peaks at 2.58 eV. Of that relaxation, 0.27 eV is the correction for the cell's size, mostly for the ions' polarisation beyond it. The motion and its forces are only those within the cell. By the forces that set off that motion, the phonons' mean energy is 77 meV, and so the Huang–Rhys factor is 9.9. That makes the band 0.57 eV wide at half its height in the cold, and 0.60 eV at 300 K. The two states' parabolas cross 2.2 eV up, which is the classical barrier to capture without light. Any error in HSE06's gap passes into these energies. Stiff modes rule the phonons' mean energy, so the Huang–Rhys factor is a lower bound. This isn't the light of a transition within Nb's own d or f shells, which wasn't calculated. The hole is taken from its band's edge, though by this method it first traps itself in this crystal, by perhaps 0.15 eV, which would lower the zero-phonon line by as much. In our tests in GaN, this method's emission peaks were 0.15 to 0.9 eV too low.", "N₂ and O₂ are taken as no richer than at 1000 K and 1 bar, and all else is at 0 K. With the Fermi level less than 1.86 eV above the valence-band top, or less than 0.16 eV below the conduction-band bottom, its energy is below zero, so it would form until it had pushed the Fermi level back.", "The charge 0 is stable by only 0.10 eV, which is within this method's error, so it may not be stable at all. Each charge's spin was chosen at a k-point that splits degenerate levels, and in PBEsol unless another came close there, so a higher one may be the true one. Only the nearest neighbours are listed, so longer bonds may be left out. HSE06 often makes so wide a gap too narrow, by a few tenths of an eV or, in the widest, by over 2 eV, so levels may lie further from one edge or both than is given, and one just inside the true gap may be missed. The edges' error also passes into the formation energies of charged states, and of those with a shallow or localised carrier.", "The remaining notes are on the crystal's structure and ground state.", "The crystal lies 58 meV per atom above another structure of this formula, one from our own calculations in space group Cmc2_1."]}, "run_times": {"this_property": ["Our DFT code, r²SCAN single point (16 atoms, 48 k-points): 26 s on 4 vCPUs (Intel Xeon).", "Our DFT code, HSE06 single point with band energies (16 atoms, 24 k-points, bands at 5 k-points): 3.0 min on 16 vCPUs (Intel Xeon).", "Our DFT code, r²SCAN single point with band energies (16 atoms, 96 k-points, bands at 4 k-points): 47 s on 4 vCPUs (Intel Xeon).", "Our DFT code, r²SCAN DFPT Γ-point phonons, permittivity and Born charges with their ground state (16 atoms, 48 k-points, further k-points of its own for the field's response): 94 s on 16 vCPUs (Intel Xeon).", "pydefect, finite-size charge corrections, 25 runs: 2 to 3 s each on 4 vCPUs, summing to 62 s.", "Our DFT code, r²SCAN single point, 6 runs (80 atoms, 1 k-point): from 22 s to 69 s (spin-polarised) on 4 vCPUs (Intel Xeon), summing to 4.2 min.", "Its runs, timed or not, include those on the perfect crystal, and any on an element, but not those behind its hull of competing phases."]}}